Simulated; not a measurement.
{"formula": "BaCu2Ge3O9·H2O", "space_group": "Cmcm", "property": "band gap", "method": {"name": "HSE06, without phonons or spin–orbit coupling", "program": "dft", "known_error": "In our tests on nine magnetic oxides of copper, HSE06's gap was always wider than the measured one, by 1.4 eV on average."}, "notes": ["The least direct gap is taken within one spin.", "Excitations within a partly filled d shell can absorb light far below this gap.", "Coordinates of k are in the reciprocal axes of the conventional cell.", "The remaining notes are on the crystal's structure and ground state.", "A non-collinear magnetic order, of which none was calculated, may be lower.", "r²SCAN can choose the wrong magnetic order, or give one to a crystal that really has none."], "caution": "The crystal's structure or ground state is in some doubt; see the notes after the results.", "structure": {"cell": {"a": 5.59, "b": 11.025, "c": 13.626}, "sites": [["Ba", "4c", 0, 0.1681, 0.25], ["Cu", "8d", 0.25, 0.25, 0], ["Ge", "4a", 0, 0, 0], ["Ge", "8f", 0, 0.4708, 0.1229], ["O", "4c", 0, 0.4458, 0.25], ["O", "4c", 0, 0.7588, 0.25], ["O", "8f", 0, 0.1523, 0.556], ["O", "8f", 0, 0.3187, 0.0845], ["O", "16h", 0.2418, 0.0531, 0.0934], ["H", "8f", 0, 0.1903, 0.6906]], "relaxed_in": "r²SCAN", "starting_structure": "a calculated one from the Materials Project"}, "values": {"band_gap_eV": 3.74, "gap_type": "between opposite spins", "valence_top_at": "zone-boundary point k = (0, 1, 0)", "conduction_bottom_at": "Γ", "least_direct_gap_eV": 3.78, "least_direct_gap_at": "Γ", "sizes_of_the_largest_moments_within_atomic_spheres_μB": {"Cu": 0.75, "O": 0.13}}, "ground_state": {"method": "r²SCAN", "program": "dft", "energy_above_hull_meV_per_atom": 0, "band_gap_eV": 1.42, "magnetic_order": "ferromagnetic", "kind_of_order_is_decided_in_this_method": false}, "notes_on_the_results": {"notes": ["The valence top is in the majority spin, and the conduction bottom in the other.", "The remaining notes are on the crystal's structure and ground state.", "The magnetic order is undecided, since the lowest states are too close to rank with confidence."]}, "run_times": {"this_property": ["HSE06 single point with band energies (36 atoms, 24 k-points, bands at 5 k-points, spin-polarised): 1.7 min on 16 vCPUs (AMD EPYC)."]}}